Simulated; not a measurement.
{"formula": "SrLaAuSe2S", "space_group": "Cmcm", "property": "point defect", "of": {"defect": "S vacancy"}, "method": {"name": "HSE06 supercell at one k-point, with the atoms held where r²SCAN+rVV10 left them after a search in PBEsol, and corrected for its size", "program": "VASP 6.6.1, with our DFT code for the band gap and the permittivities, and pydefect 0.10.1 for the correction", "known_error": "Seven anion vacancies' levels were 0.5 eV from measured ones on average."}, "notes": ["Charges from +2 to −2 were calculated, in a supercell of 60 atoms whose images lie 10.7 Å apart. There, at one mean-value k-point, away from Γ, VASP relaxed eleven defect structures with PBEsol, and then, with r²SCAN+rVV10, the best at each charge that the defect held. A relaxation stops, often at its first step in the second functional, once it is predicted to gain under 4 meV more in the first or 8 meV in the second, and that gain is counted. One that runs out of steps may have up to 50 meV left. The size correction (after Kumagai and Oba) uses a static permittivity taken as 14 to 25 by axis. In our DFT code's perturbation theory with r²SCAN a polar vibration is too near zero in frequency to fix the permittivity, and that vibration is taken as real and very soft.", "The remaining notes are on the crystal's structure and ground state.", "The gap in r²SCAN+rVV10 is typically 20 to 30% too narrow, by our tests."], "structure": {"cell": {"a": 4.209, "b": 13.619, "c": 10.739}, "sites": [["Sr", "4c", 0, 0.2572, 0.25], ["La", "4a", 0, 0, 0], ["Au", "4c", 0, 0.5266, 0.25], ["Se", "8f", 0, 0.3492, 0.5653], ["S", "4c", 0, 0.9156, 0.25]], "relaxed_in": "r²SCAN+rVV10", "starting_structure": "a calculated one from the Open Quantum Materials Database"}, "values": {"host_band_gap_eV": 2.09, "stable_charges": [2, 0, -2], "further_charges_may_be_stable": true, "transition_levels": [{"charges": "+2/0", "above_valence_band_eV": 0.56, "below_conduction_band_eV": 1.53}, {"charges": "0/-2", "above_valence_band_eV": 2.01, "below_conduction_band_eV": 0.08}]}, "ground_state": {"method": "r²SCAN+rVV10", "program": "our DFT code", "energy_above_hull_meV_per_atom": 78, "magnetic_order": "none"}, "notes_on_the_results": {"notes": ["VASP then ran HSE06 on five of the defect's structures and on the perfect cell, with the atoms held. Those are the states that were stable in r²SCAN or might become so, and the hybrid hasn't tested any other charge. The valence-band top is the perfect cell's highest level, moved by r²SCAN's step from its k-point to the true top, and the gap of 2.1 eV is HSE06's by our DFT code. These values leave out spin–orbit coupling, which narrows the ground state's gap by 0.05 eV.", "As the Fermi level rises through the gap, the defect's charge goes from +2 to 0, then −2. (+2/0) lies 0.56 eV above the valence-band top and 1.53 eV below the conduction-band bottom. It takes more than one electron at once (negative U), and there the charge +1 lies 0.31 eV higher. (0/−2) lies 2.01 eV above the valence-band top and 0.08 eV below the conduction-band bottom. It takes more than one electron at once, but there the charge −1 lies 0.06 eV higher, so near that a negative U isn't shown.", "Counting from the valence-band top, the study from r²SCAN+rVV10's energies, in the same gap, has (+2/0) at 0.40 eV; (0/−2) at 1.81 eV.", "At a charge of +2, its 2 nearest Au (at first 2.59 Å away) move about 0.35 Å outwards, its 2 nearest La (at first 2.92 Å away) move about 0.15 Å outwards, and its 2 nearest Sr (at first 3.01 Å away) move about 0.2 Å outwards. At a charge of 0, its 2 nearest Au (at first 2.59 Å away) move about 0.75 Å inwards, its 2 nearest La (at first 2.92 Å away) move about 0.15 Å outwards, and its 2 nearest Sr (at first 3.01 Å away) move by under 0.05 Å on average. At a charge of −2, its 2 nearest Au (at first 2.59 Å away) move about 0.65 Å inwards, its 2 nearest La (at first 2.92 Å away) move about 0.1 Å inwards, and its 2 nearest Sr (at first 3.01 Å away) move about 0.05 Å inwards.", "Much of the conduction-band bottom lies on La, whose 4f levels r²SCAN+rVV10 misplaces, so the defect's levels are less sure than usual. That near the conduction-band bottom, and at so high a charge, (0/−2) may not lie in the gap at all, given the error of the correction for the cell's size."]}, "run_times": {"this_property": ["Our DFT code, r²SCAN single point, 2 runs (12 atoms): 16 s (48 k-points) and 19 s (144 k-points) on 4 vCPUs (AMD EPYC).", "Our DFT code, r²SCAN single point with band energies, 2 runs (12 atoms, 48 k-points): 15 s (bands at 4 k-points) and 30 s (bands at 52 k-points) on 4 vCPUs (AMD EPYC).", "Our DFT code, HSE06 single point with band energies (12 atoms, 48 k-points, bands at 1 k-point): 2.7 min on 16 vCPUs (Intel Xeon).", "Our DFT code, r²SCAN single point with band energies (12 atoms, 96 k-points, bands at 4 k-points): 25 s on 4 vCPUs (Intel Xeon).", "Our DFT code, r²SCAN DFPT Γ-point phonons, permittivity and Born charges with their ground state (12 atoms, 81 k-points, further k-points of its own for the field's response): 54 s on 16 vCPUs (AMD EPYC).", "Our DFT code, r²SCAN DFPT Γ-point phonons with their ground state (12 atoms, 192 k-points): 2.1 min on 16 vCPUs (Intel Xeon).", "pydefect, finite-size charge corrections, 17 runs: 2 to 3 s each on 4 vCPUs (AMD EPYC), summing to 45 s.", "Its runs, timed or not, include those on the perfect crystal, and the semilocal search for the defect's structures."]}}